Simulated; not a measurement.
{"formula": "CdP2", "space_group": "P4_32_12", "property": "relaxed structure and ground state", "method": {"name": "r²SCAN+rVV10", "program": "dft", "in_general": "The crystal is relaxed with density functional theory in a plane-wave PAW code, using r²SCAN+rVV10, with spin. That is r²SCAN, a meta-GGA functional, with the nonlocal rVV10 term for dispersion forces. DFT starts from a learned potential's guess (PET-MAD or PET-OMat) where that lies near the starting structure, and from the starting structure too where the guess goes far. A few collinear magnetic orders are tried wherever a moment survives, and the relaxation keeps the starting symmetry unless such an order lowers it. All this is at 0 K, for perfectly ordered crystals, without zero-point energy, spin–orbit coupling or a Hubbard U."}, "structure": {"cell": {"a": 5.29, "c": 19.788}, "sites": [["Cd", "8b", 0.125, 0.3484, 0.2019], ["P", "8b", 0.0213, 0.0216, 0.626], ["P", "8b", 0.1927, 0.7161, 0.4349]], "relaxed_in": "r²SCAN+rVV10", "starting_structure": "a calculated one from the Materials Project", "before_relaxation": {"space_group": "P4_32_12", "cell": {"a": 5.316, "c": 19.846}, "sites": [["Cd", "8b", 0.127, 0.3465, 0.2016], ["P", "8b", 0.0197, 0.0243, 0.626], ["P", "8b", 0.1925, 0.7142, 0.4345]]}}, "values": {"volume_Å3_per_atom": 23.07, "density_g_per_cm3": 4.18, "formation_energy_eV_per_atom": -0.177, "cohesive_energy_eV_per_atom": 2.98, "band_gap_eV": 1.61, "least_direct_gap_eV": 1.77, "magnetic_order": "none"}, "notes_on_the_results": {"notes": ["Relaxed CdP₂: space group P4_32_12, 24 atoms in the primitive cell, 23.07 Å³ per atom, 4.18 g/cm³", "Neighbours: Cd has 4 P (1 at 2.54 and 3 at 2.59 Å) [CdP₄ tetrahedron, angles 98 to 125°]. P1 has 2 P at 2.17 and 2.21 Å (111° apart) and 2 Cd at 2.59 Å. P2 has 2 P at 2.17 and 2.21 Å (110° apart) and 2 Cd at 2.54 and 2.59 Å.", "Formation energy: −0.177 eV per atom, from hcp Cd (space group P6_3/mmc) and black P (space group Cmce; measured enthalpies usually start from red P or else from white P, which lies higher).", "Magnetism: no moments survive from a start with parallel spins.", "Band gap (r²SCAN+rVV10): 1.61 eV, indirect, from a point near k = (0.27, 0.27, 0) to a point near k = (0.07, 0.06, 0). The least direct gap is 1.77 eV, at a point near k = (0.04, 0.04, 0). Here k is in the reciprocal axes of the conventional cell."]}, "run_times": {"this_calculation": ["r²SCAN+rVV10 single point (24 atoms, 18 k-points, spin-polarised): 72 s on 4 vCPUs (AMD EPYC).", "r²SCAN+rVV10 single point (24 atoms, 72 k-points): 14 s on 16 vCPUs (AMD EPYC).", "r²SCAN+rVV10 relaxation (24 atoms, 18 k-points, 6 steps): 50 s on 16 vCPUs (AMD EPYC).", "r²SCAN+rVV10 single point with band energies, 4 runs (24 atoms, 18 k-points): from 12 s (bands at 10 k-points) to 25 s (bands at 25 k-points) on 16 vCPUs (AMD EPYC), summing to 64 s.", "Together these used 39 vCPU-minutes."]}}